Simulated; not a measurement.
{"formula": "RbFe2Se3", "space_group": "Cmcm", "property": "band gap", "method": {"name": "HSE06, without phonons or spin–orbit coupling", "program": "dft", "known_error": "In our tests on 44 magnetic insulators of 3d metals, HSE06 missed the measured gap, mostly an edge of absorption, by 0.7 eV on average, and was usually too wide."}, "notes": ["Whether the gap is direct is judged in the zone of the magnetic cell, which is twice as large as the crystal's primitive cell and folds its bands.", "HSE06 can open a false gap in a magnetic chalcogenide, pnictide or intermetallic compound of V, Cr, Fe, Co or Ni that is really a metal, or make a real gap far too wide: in one of our tests three times the measured one.", "The remaining notes are on the crystal's structure and ground state.", "r²SCAN+rVV10 can choose the wrong magnetic order, or give one to a crystal that really has none."], "values": {"band_gap_eV": 1.99, "gap_type": "indirect", "least_direct_gap_eV": 2.17}, "structure": {"cell": {"a": 9.405, "b": 11.617, "c": 5.692}, "sites": [["Rb", "4c", 0, 0.1645, 0.25], ["Fe", "8e", 0.357, 0, 0], ["Se", "4c", 0, 0.6246, 0.25], ["Se", "8g", 0.2207, 0.8846, 0.25]], "relaxed_in": "r²SCAN+rVV10", "starting_structure": "a calculated one from the Materials Project"}, "ground_state": {"method": "r²SCAN+rVV10", "program": "dft", "energy_above_hull_meV_per_atom": 0, "band_gap_eV": 1.2, "magnetic_order": "antiferromagnetic"}, "run_times": {"this_property": ["HSE06 single point with band energies (24 atoms, 12 k-points, bands at 10 k-points, spin-polarised): 2.1 min on 32 vCPUs (AMD EPYC)."]}}